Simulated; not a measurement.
{"material": "amorphous Si₆₀B₄₀ oxynitride with 39% N", "family": "silicate glasses and oxynitrides", "design": {"base": "Si", "second": "B", "second_percent": 40, "third": null, "third_percent": 0, "fourth": null, "fourth_percent": 0, "nitrogen": 39}, "nominal_atomic_percent": {"B": 15.96, "N": 23.44, "O": 36.66, "Si": 23.94}, "method": "One cell of this glass, which learned potentials quenched from the melt and DFT then relaxed. One cell's values scatter about the glass's. Springs kept the hot anions from pairing. So fast a quench leaves more disorder than a real glass has, and the composition may really crystallise or unmix. VASP then calculated the cells in r²SCAN+rVV10 at one k-point, without spin. A cell counts as relaxed if no force is over 0.15 eV/Å. A learned potential proposes how the ions follow a strain or a field, and directions in which it slides are pinned. That can leave one cell's modulus a fifth too high. The moduli are Voigt's averages, an upper bound. Neighbours are counted within 1.32 times the cation's usual distance to its three nearest anions, and their means are over the cations. The mean bond length averages each kind of bond's median. The formation energy is from the elements' crystals and molecules, whose runs had their own cutoff and k-meshes, with no correction. The electrons' responses are plain r²SCAN's. The spectrum is of independent electrons on a finer mesh, with the empty bands raised by HSE06's shift. Tauc's line is fitted where α is 30,000 to 200,000 per cm, and no gap is given where it ends well below the cells' lowest transitions. The index is at 633 nm, from ε∞ in a finite field, with that spectrum's dispersion.", "check_against_measurements": {"summary": "Against measurements on dense films and bulk glasses of oxides and oxynitrides, this method's mean error, and its root-mean-square error in a change, were: density 1% low and 5% (45 cases); Young's modulus 18% low and 21% (29 cases); index 1% high and 3% (34 cases); dielectric constant κ 3% low and 37% (76 cases); Tauc gap 13% low and 23% (31 cases, and 1 with no value). Over amorphous materials of all sorts, they were 1% high and 2% for 50 bond lengths, and 1% high and 13% for 53 coordination numbers. No formation energy or thermal conductivity was compared.", "properties": {"density": {"bar": "met", "least_change_taken_as_resolved": "12%"}, "Young's modulus": {"bar": "missed, with an error in a change of 21% (23% among films), against a bar of 11% and 64% for predicting no change", "least_change_taken_as_resolved": "26%"}, "refractive index": {"bar": "missed, with an error in a change of 4.1% among films, against a bar of 3.5% and 19% for predicting no change", "least_change_taken_as_resolved": "7%"}, "dielectric constant κ": {"bar": "missed, with an error in a change of 37% (45% among films), against a bar of 15% and 90% for predicting no change", "least_change_taken_as_resolved": "57%"}, "Tauc gap": {"bar": "missed, with an error in a change of 23%, against a bar of 9% and 39% for predicting no change", "least_change_taken_as_resolved": "26%"}, "mean bond length": {"bar": "missed, with an error in a change of 2.7% among films, against a bar of 2% and 22% for predicting no change", "least_change_taken_as_resolved": "4%"}, "mean coordination number": {"bar": "missed, with an error in a change of 13% (15% among films), against a bar of 10% and 69% for predicting no change", "least_change_taken_as_resolved": "17%"}}}, "caution": "Some of these results are doubtful; see the notes after them.", "atoms_in_the_cell": {"B": 16, "N": 24, "O": 38, "Si": 25}, "density_g_per_cm3": 2.409, "youngs_modulus_gpa": 102.432, "mean_coordination": 3.634, "mean_bond_length_angstrom": 1.588, "formation_energy_ev_per_atom": -2.005, "static_dielectric_constant": 4.945, "refractive_index": 1.672, "tauc_gap_ev": 4.662, "bulk_modulus_gpa": 78.371, "shear_modulus_gpa": 39.945, "electronic_dielectric_constant": 2.743, "hse06_gap_between_levels_at_gamma_ev": 4.993, "failures": [], "structure_from_the_learned_potential": {"cubic_cell_side_angstrom": 10.767, "positions_angstrom": {"B": [[1.302, 5.875, 2.837], [10.547, 0.056, 8.37], [0.992, 9.213, 4.087], [1.092, 7.68, 10.015], [8.48, 6.664, 2.463], [3.356, 5.483, 6.716], [4.032, 9.501, 9.334], [10.197, 2.491, 8.608], [0.717, 9.25, 6.468], [1.326, 5.052, 5.536], [5.69, 6.718, 0.239], [9.76, 4.646, 2.597], [8.704, 2.562, 10.5], [0.507, 2.859, 2.582], [10.29, 4.202, 9.484], [6.971, 0.231, 5.323]], "N": [[9.087, 5.937, 7.745], [3.775, 5.503, 8.11], [10.483, 3.802, 8.144], [1.103, 8.46, 0.435], [7.91, 10.152, 4.598], [3.697, 6.718, 5.899], [6.255, 7.974, 0.6], [9.735, 1.431, 5.136], [8.449, 5.206, 2.71], [6.464, 10.541, 1.55], [9.785, 1.273, 8.027], [1.363, 8.651, 5.4], [0.137, 9.907, 7.384], [2.626, 4.384, 6.06], [0.223, 10.644, 9.788], [3.827, 9.132, 1.491], [7.925, 7.341, 3.573], [8.833, 9.531, 0.398], [2.28, 6.428, 1.821], [8.468, 5.384, 5.534], [1.57, 5.889, 4.222], [4.268, 6.543, 10.679], [2.851, 4.26, 10.505], [1.895, 9.059, 3.005]], "O": [[10.1, 2.832, 10.092], [5.072, 10.002, 10.021], [2.041, 1.808, 9.999], [7.4, 0.873, 6.462], [8.12, 7.383, 9.637], [3.896, 1.913, 5.726], [8.884, 7.127, 1.265], [3.739, 2.234, 1.284], [4.255, 4.67, 2.023], [1.42, 1.99, 6.304], [3.495, 0.498, 3.488], [8.233, 8.073, 6.133], [10.526, 7.874, 9.476], [8.517, 3.184, 6.761], [6.522, 5.622, 0.206], [1.979, 6.976, 9.342], [5.719, 0.361, 4.871], [1.991, 0.256, 1.169], [5.985, 5.679, 4.444], [9.97, 3.293, 2.695], [1.145, 6.194, 6.457], [5.347, 3.738, 9.517], [6.307, 6.503, 6.878], [2.797, 10.088, 9.385], [4.138, 8.316, 8.611], [10.599, 9.903, 4.003], [0.109, 5.42, 2.328], [1.109, 2.353, 3.706], [3.378, 2.844, 8.081], [0.075, 4.078, 5.539], [9.035, 0.553, 2.491], [10.123, 5.371, 10.115], [6.22, 3.182, 1.211], [5.881, 8.268, 4.978], [7.927, 3.6, 10.113], [5.115, 2.578, 3.517], [8.361, 1.416, 0.245], [1.178, 3.004, 1.432]], "Si": [[0.367, 2.416, 5.154], [4.549, 1.338, 4.39], [7.929, 8.064, 0.347], [7.616, 5.663, 4.145], [10.421, 9.301, 10.632], [1.825, 0.236, 10.298], [2.071, 7.064, 5.382], [4.846, 3.148, 2.049], [5.417, 9.496, 0.813], [2.838, 2.793, 6.552], [2.441, 2.772, 0.462], [9.328, 0.133, 4.022], [3.361, 5.466, 0.91], [5.377, 6.806, 5.531], [2.907, 10.314, 2.354], [3.615, 6.879, 9.119], [7.5, 8.512, 4.717], [7.94, 6.566, 6.659], [8.029, 0.133, 1.241], [8.824, 1.619, 6.594], [6.455, 4.044, 10.639], [9.436, 6.58, 9.218], [2.352, 8.121, 1.647], [9.483, 4.53, 6.722], [3.82, 4.062, 9.048]]}}, "structure_relaxed_by_dft": {"cubic_cell_side_angstrom": 10.784, "positions_angstrom": {"B": [[1.301, 5.885, 2.844], [10.549, 0.056, 8.379], [0.987, 9.23, 4.094], [1.1, 7.677, 10.044], [8.501, 6.682, 2.474], [3.361, 5.49, 6.733], [4.036, 9.522, 9.353], [10.215, 2.501, 8.616], [0.684, 9.248, 6.487], [1.327, 5.064, 5.548], [5.701, 6.734, 0.247], [9.774, 4.642, 2.582], [8.735, 2.568, 10.528], [0.516, 2.864, 2.574], [10.319, 4.216, 9.492], [6.978, 0.23, 5.329]], "N": [[9.11, 5.958, 7.758], [3.792, 5.515, 8.121], [10.496, 3.815, 8.153], [1.104, 8.457, 0.443], [7.915, 10.173, 4.596], [3.705, 6.726, 5.912], [6.267, 7.991, 0.605], [9.748, 1.431, 5.142], [8.475, 5.22, 2.724], [6.484, 10.559, 1.543], [9.801, 1.282, 8.041], [1.348, 8.671, 5.407], [0.08, 9.908, 7.392], [2.616, 4.396, 6.084], [0.226, 10.651, 9.796], [3.839, 9.145, 1.507], [7.941, 7.354, 3.586], [8.848, 9.548, 0.393], [2.288, 6.428, 1.825], [8.482, 5.398, 5.552], [1.558, 5.916, 4.231], [4.281, 6.557, 10.699], [2.866, 4.265, 10.51], [1.905, 9.058, 3.02]], "O": [[10.126, 2.839, 10.109], [5.078, 10.017, 10.047], [2.03, 1.815, 10.006], [7.417, 0.867, 6.472], [8.137, 7.387, 9.662], [3.88, 1.916, 5.727], [8.907, 7.152, 1.278], [3.764, 2.218, 1.246], [4.242, 4.653, 2.021], [1.413, 1.998, 6.324], [3.475, 0.497, 3.497], [8.241, 8.09, 6.138], [10.544, 7.88, 9.497], [8.535, 3.191, 6.753], [6.532, 5.632, 0.236], [1.989, 6.976, 9.369], [5.718, 0.363, 4.882], [1.984, 0.245, 1.167], [6.001, 5.695, 4.463], [9.985, 3.285, 2.643], [1.147, 6.214, 6.48], [5.375, 3.758, 9.536], [6.322, 6.521, 6.897], [2.806, 10.123, 9.4], [4.14, 8.335, 8.625], [10.617, 9.927, 3.987], [0.113, 5.416, 2.332], [1.105, 2.379, 3.717], [3.399, 2.852, 8.091], [0.073, 4.086, 5.546], [9.05, 0.553, 2.494], [10.151, 5.384, 10.127], [6.238, 3.188, 1.225], [5.885, 8.285, 4.989], [7.952, 3.612, 10.153], [5.105, 2.563, 3.513], [8.395, 1.414, 0.238], [1.217, 3.016, 1.442]], "Si": [[0.362, 2.419, 5.168], [4.541, 1.33, 4.4], [7.943, 8.081, 0.35], [7.634, 5.674, 4.154], [10.444, 9.317, 10.652], [1.818, 0.242, 10.307], [2.069, 7.084, 5.397], [4.85, 3.136, 2.042], [5.429, 9.516, 0.818], [2.835, 2.801, 6.568], [2.455, 2.777, 0.445], [9.342, 0.136, 4.029], [3.368, 5.472, 0.903], [5.382, 6.823, 5.55], [2.903, 10.32, 2.357], [3.627, 6.893, 9.133], [7.504, 8.533, 4.718], [7.957, 6.584, 6.68], [8.051, 0.138, 1.237], [8.839, 1.62, 6.609], [6.477, 4.056, 10.67], [9.457, 6.593, 9.236], [2.362, 8.124, 1.656], [9.498, 4.542, 6.729], [3.844, 4.071, 9.061]]}}, "notes_on_the_results": {"known_limit": "Over the 6 cells of amorphous Si₆₀B₄₀ oxynitride with 39% N, 13 of the 96 B atoms have only two neighbours. The learned potential's fast quench often leaves such atoms, so boron's coordination here, and the properties that depend on it, needn't be a real glass's."}, "run_times": ["melt and quench on the learned potential PET-MAD-S 1.6 (with VASP's single points, to correct its pressure), 6 runs (98 to 103 atoms): 3,813 to 8,806 s each on 4 vCPUs (AMD EPYC, Intel Xeon).", "r²SCAN+rVV10 relaxation in VASP, 6 runs (98 to 103 atoms): 260 to 529 s each on 16 vCPUs (AMD EPYC, Intel Xeon).", "r²SCAN response to a field in VASP, 4 runs (98 to 103 atoms): 582 to 1,267 s each on 16 vCPUs (AMD EPYC, Intel Xeon).", "r²SCAN+rVV10 force constants in VASP, 4 runs (98 to 103 atoms): 425 to 671 s each on 16 vCPUs (AMD EPYC, Intel Xeon).", "r²SCAN+rVV10 elastic constants in VASP, 6 runs (98 to 103 atoms): 801 to 1,180 s each on 16 vCPUs (AMD EPYC, Intel Xeon).", "HSE06 levels in VASP, 4 runs (98 to 103 atoms): 124 to 133 s each on 16 vCPUs (AMD EPYC).", "r²SCAN optical spectrum in VASP, 4 runs (98 to 103 atoms): 379 to 1,150 s each on 16 vCPUs (AMD EPYC, Intel Xeon)."]}